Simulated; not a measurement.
{"formula": "Ho4Rh7Ge6", "space_group": "Im-3m", "property": "relaxed structure and formation energy", "method": {"name": "r²SCAN", "program": "our DFT code", "known_error": "On compounds of trivalent lanthanides with 4f in the core in our tests, it missed measured volumes by 1.5% and five formation enthalpies by 0.1 eV per atom on average. Its competing phases and elements may have used any of our builds. Put on one zero, their energies agreed within 0.13 meV per atom in nine of ten, but about one magnetic run in fifty ended in another state."}, "notes": ["A learned potential took the relaxation's first steps, and DFT finished it. No distortion of lower symmetry was looked for, except any that an order of spins or orbitals brings, so the crystal may be unstable against one.", "The hull is built from a list of measured and predicted phases of these elements, in the same method. Most of those were relaxed by a learned potential and then loosely by DFT, which in a few left the potential's cell as it was.", "The states at the Fermi level are averaged over about 0.1 eV.", "A label such as Rh1 counts that element's sites, in the structure's order.", "The formation energy is relative to hcp Ho (taken without spin, though weak 5d moments would lower that metal by about 20 meV per atom in r²SCAN with 4f frozen), fcc Rh and diamond Ge.", "Our list of phases has no other structure of this formula, so none was compared.", "Ho is calculated as trivalent, with its 4f electrons held in the core, so their moment and levels are left out. Its PAW file is pslibrary's, regenerated with an added f projector that was set by agreement with VASP.", "Holding 4f in the core leaves false steps in formation energy from one lanthanide to the next. The energy above the hull mostly cancels these steps. A frozen 4f shell overstates the lanthanides' contraction."], "values": {"formation_energy_eV_per_atom": -1.029, "energy_above_hull_meV_per_atom": 0, "band_gap_eV": 0.0, "states_at_fermi_level_per_eV_per_atom": 0.5, "unenhanced_sommerfeld_coefficient_mJ_per_K2_per_mol_of_atoms": 1.18, "density_g_per_cm3": 10.48, "volume_Å3_per_atom": 16.93, "magnetic_order_without_4f_moments": "none", "dimensions_of_bonding": 3, "is_polar": false, "nearest_neighbours_Å": {"Rh–Ge": 2.55, "Ho–Rh": 2.94}, "neighbours": {"Ho": "6 Rh at 2.94 Å and 6 Ge at 3.00 Å [distorted cuboctahedron]", "Rh1": "6 Ge at 2.68 Å [octahedron]", "Rh2": "4 Ge at 2.55 Å, 4 Rh at 2.94 Å and 4 Ho at 2.94 Å", "Ge": "5 Rh (4 at 2.55 and 1 at 2.68 Å), 1 Ge at 2.97 Å and 4 Ho at 3.00 Å"}, "lowest_mixture_of_other_formulas": [{"formula": "HoRh2Ge2", "space_group": "I4/mmm", "share_of_atoms": 0.49, "formation_energy_eV_per_atom": -0.952, "structure_is_from": "the Materials Project"}, {"formula": "Ho3Rh7Ge4", "space_group": "C2/m", "share_of_atoms": 0.275, "formation_energy_eV_per_atom": -0.944, "structure_is_from": "Alexandria"}, {"formula": "HoRhGe", "space_group": "Pnma", "share_of_atoms": 0.235, "formation_energy_eV_per_atom": -1.076, "structure_is_from": "the Materials Project"}], "energy_above_that_mixture_meV_per_atom": -50}, "structure": {"cell": {"a": 8.318}, "sites": [["Ho", "8c", 0.25, 0.25, 0.25], ["Rh", "2a", 0, 0, 0], ["Rh", "12d", 0.25, 0, 0.5], ["Ge", "12e", 0.3217, 0, 0]], "relaxed_in": "r²SCAN", "before_relaxation": {"source": "a calculated one from the Open Quantum Materials Database", "space_group": "Im-3m", "cell": {"a": 8.387}, "sites": [["Ho", "8c", 0.25, 0.25, 0.25], ["Rh", "2a", 0, 0, 0], ["Rh", "12d", 0.25, 0, 0.5], ["Ge", "12e", 0.3203, 0, 0]]}}, "notes_on_the_results": {"notes": ["The relaxed crystal is itself among the listed phases, one built by analogy with a form of Ho₄Ir₇Ge₆.", "No lower state came from starting with parallel spins."]}, "run_times": {"relaxation_and_ground_state": ["The learned potential PET-OMat, first guess at the structure, which DFT may not use (17 atoms): 11 s on 4 vCPUs (Intel Xeon).", "Our DFT code, r²SCAN single point, 5 runs (17 atoms): from 9 s (5×5×5 k-mesh, light settings) to 20 s (7×7×7 k-mesh) on 4 vCPUs (AMD EPYC), summing to 74 s.", "Our DFT code, r²SCAN relaxation (17 atoms, 5×5×5 k-mesh, 4 steps): 9 s on 16 vCPUs (AMD EPYC).", "Our DFT code, r²SCAN single point with band energies (17 atoms, 6×6×6 k-mesh, bands at 47 k-points): 11 s on 16 vCPUs (AMD EPYC).", "Together these used 11 vCPU-minutes."]}}